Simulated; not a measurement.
{"formula": "NbPt3", "space_group": "P2_1/m", "property": "relaxed structure and ground state", "method": {"name": "B3LYP", "program": "dft", "in_general": "The crystal is relaxed with density functional theory in a plane-wave PAW code, using B3LYP, a hybrid functional that was fitted to molecules, with a fifth of exact exchange, with spin. DFT starts from a learned potential's guess (PET-MAD or PET-OMat) where that lies near the starting structure, and from the starting structure too where the guess goes far. A few collinear magnetic orders are tried wherever a moment survives, and the relaxation keeps the starting symmetry unless such an order lowers it. All this is at 0 K, for perfectly ordered crystals, without zero-point energy, spin–orbit coupling, a Hubbard U or long-range dispersion forces. Here r²SCAN relaxes each crystal first and searches its magnetic orders. B3LYP then relaxes it again on a coarser k-mesh, and its energy is corrected to the usual mesh by the change that r²SCAN shows between the two. In HSE06, where we tested it, that leaves an error of about 2 meV per atom in an insulator, and up to 20 in a metal. Where both functionals give a crystal no moments and a gap of over 0.15 eV, and r²SCAN shows that the coarser mesh displaces its structure, that is corrected in the same way."}, "notes": ["B3LYP began from r²SCAN's result, and ran on a coarser k-mesh. Its energy is corrected to the usual mesh by the change that r²SCAN shows between the two, which in a metal leaves it uncertain by 5 to 20 meV per atom."], "values": {"volume_Å3_per_atom": 16.23, "density_g_per_cm3": 17.34, "formation_energy_eV_per_atom": -0.783, "band_gap_eV": 0.0, "magnetic_order": "none"}, "structure": {"cell": {"a": 4.957, "b": 5.633, "c": 9.466, "beta": 100.7}, "sites": [["Nb", "2e", 0.1181, 0.25, 0.3785], ["Nb", "2e", 0.2861, 0.25, 0.8721], ["Pt", "2e", 0.7105, 0.25, 0.1309], ["Pt", "2e", 0.8986, 0.25, 0.6263], ["Pt", "4f", 0.2103, 0.0019, 0.1214], ["Pt", "4f", 0.3815, 0.5011, 0.6253]], "relaxed_in": "B3LYP", "starting_structure": "a calculated one from the Materials Project", "before_relaxation": {"space_group": "P2_1/m", "cell": {"a": 4.908, "b": 5.582, "c": 9.37, "beta": 100.65}, "sites": [["Nb", "2e", 0.1201, 0.25, 0.3779], ["Nb", "2e", 0.2867, 0.25, 0.8724], ["Pt", "2e", 0.7069, 0.25, 0.1278], ["Pt", "2e", 0.8907, 0.25, 0.6246], ["Pt", "4f", 0.2083, 0.0016, 0.1228], ["Pt", "4f", 0.3809, 0.5009, 0.6259]]}}, "notes_on_the_results": {"notes": ["Relaxed NbPt₃: space group P2_1/m, 16 atoms in the primitive cell, 16.23 Å³ per atom, 17.34 g/cm³", "Neighbours: Nb1 has 12 Pt at 2.76 to 2.91 Å [anticuboctahedron]. Nb2 has 12 Pt at 2.73 to 2.92 Å [cuboctahedron]. Pt1 has 4 Nb (1 at 2.80, 2 at 2.82 and 1 at 2.92 Å) and 8 Pt at 2.81 to 2.87 Å [cuboctahedron]. Pt2 has 4 Nb (1 at 2.73, 1 at 2.76 and 2 at 2.82 Å) and 8 Pt at 2.78 to 2.93 Å [anticuboctahedron]. Pt3 has 8 Pt at 2.80 to 2.91 Å and 4 Nb at 2.83 to 2.91 Å [cuboctahedron]. Pt4 has 8 Pt at 2.78 to 2.93 Å and 4 Nb (1 at 2.83, 1 at 2.84 and 2 at 2.85 Å) [anticuboctahedron]. The shortest Nb–Nb distance is 3.95 Å.", "Formation energy: −0.783 eV per atom, from bcc Nb (space group Im-3m) and fcc Pt (space group Fm-3m, ferromagnetic in the lowest state that our search found in B3LYP, unlike the real metal).", "Magnetism: no moments. No lower state with moments came from a search in r²SCAN, or from a start with high spins in B3LYP.", "r²SCAN had relaxed the crystal to 15.65 Å³ per atom.", "Band gap (B3LYP): none, so it is a metal."]}, "run_times": {"this_calculation": ["r²SCAN single point, 3 runs (16 atoms): from 13 s (140 k-points, light settings) to 50 s (60 k-points) on 4 vCPUs, summing to 82 s.", "r²SCAN single point, 11 runs: from 6 s (16 atoms, 168 k-points, light settings) to 32 s (32 atoms, 84 k-points, spin-polarised, light settings) on 16 vCPUs (AMD EPYC), summing to 3.5 min.", "r²SCAN relaxation (16 atoms, 168 k-points, 5 steps): 29 s on 16 vCPUs (AMD EPYC).", "B3LYP single point (16 atoms, 60 k-points): 2.5 min on 16 vCPUs (AMD EPYC).", "B3LYP single point, 2 runs (16 atoms, 60 k-points, spin-polarised): 15 to 20 min each on 32 vCPUs.", "B3LYP relaxation (16 atoms, 60 k-points, 8 steps): 29 min on 16 vCPUs (AMD EPYC).", "Together these used 29 vCPU-hours."]}}